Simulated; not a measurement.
{"property": "core-level binding energies and their shifts (XPS)", "surface": "amorphous InGaZnO₄ with 6.9 OH per nm²", "species": "What this step leaves on the surface.", "step": "Later ligand exchange, on amorphous InGaZnO₄ with 6.9 OH per nm²: first ZnEt₂ binds at O–H and loses Et as C₂H₆; and in this step the grafted group loses Et as C₂H₆ to another O–H", "equation": "O–H* + O–ZnEt* → (O)₂Zn* + C₂H₆", "notation": "A star marks what is bound to the surface. The atoms before a grafted atom count the surface's hydrogens that its ligands have taken, and it may be bonded to more. Et is ethyl.", "molecules": ["ZnEt₂, diethylzinc (DEZ)", "C₂H₆, ethane"], "structure_from": "r²SCAN+rVV10 in our DFT code relaxed it, after a search with a learned potential. In that functional the step's energy is +0.67 eV, where a negative one is downhill. That doesn't show that the step occurs, and the product may have lower forms.", "series": ["Core levels after a step on several surfaces: first ZnEt₂ binds at X–H and loses Et as C₂H₆; and in this step the grafted group loses Et as C₂H₆ to another X–H, changing the surface", "Core levels after a step on amorphous InGaZnO₄ with 6.9 OH per nm²: ZnEt₂ loses one Et after another, the first as it arrives from the gas, changing the number of ligands already lost"], "slab": "The slab was cut from a glass that the learned potential PET-MAD-S 1.6 quenched from the melt, and that r²SCAN+rVV10 relaxed to zero stress. Its lower part is held, and carries three split water molecules. That potential placed the water, and annealed the slab, and r²SCAN+rVV10 then chose among several forms. Here its cell has 55 O, 13 Zn, 12 In, 12 Ga and 12 H in all, on 1.16 nm², which makes 0.86 of the added species per nm². This is one patch of 1.2 nm² of one glass, whose sites differ from each other and from other patches'. The clean face is metastable, as a rearranged form of a slab of 105 atoms lies about 0.4 eV lower in r²SCAN+rVV10.", "definition": "A binding energy is the energy that takes one electron out of that atom's core shell, with the other electrons relaxed and the nuclei held, as in the main line of an X-ray photoelectron spectrum (XPS). It counts from the clean face's vacuum level, with the substrate's own lines held where they are on the clean face, as spectra are aligned in practice. A measured spectrum counts from the sample's Fermi level, and so lies several eV lower, so it's the distances between the lines here, the substrate's included, that compare with one. A shift is this line less the other, so that a positive one is a higher binding energy. Its initial-state part is the change in the depth of the shell's Kohn–Sham level without a hole, and its final-state part is the rest, which is negative where the hole is better screened. Satellites, multiplets and vibrations are left out.", "method": "Plane-wave PAW DFT in VASP 6.6.1, in r²SCAN, HSE06 and PBEsol, all on that one structure, with a cutoff of 450 eV, real-space projectors, Gaussian smearing of 0.05 eV, the Γ point, and the Coulomb kernel cut off across the vacuum. The PAW files are O, Zn, In_d, Ga_d and H. Each energy is the difference of two self-consistent total energies, with and without the hole (ΔSCF). The hole is spherical and has no spin, and the rest of the core is frozen. The runs have no spin. The electron leaves the slab. Our own classical correction turns the thin slab, with a hole in every cell, into a thick solid with one hole. It treats the hole as a charge in a layered dielectric (after Komsa and Pasquarello, Phys. Rev. Lett. 110, 095505, 2013), whose permittivity is the slab's own answer to a field in r²SCAN. With a hole the bands' fillings are held, with few or no empty bands, so VASP's warnings of too few bands and of their order are expected. The energy is minimised until a step gains under 3 meV, or for at most 16 steps (twice, if those still gain over 30), in PBEsol from the ground state's orbitals, and then in each other functional from the last one's. That aims at the state which grows out of the ground state, though where the hole pulls an empty level down, electrons can drift into it. Charges are Bader's, from critic2, and count the hole's own. They're only a rough guide to a shift, since a hole makes its atom's basin swell, and the border between two atoms of one element moves easily. So a species' gain of Bader electrons overstates what the hole draws from the slab, most of all where its atom is bonded to the surface. A bond here is a distance within about 0.4 Å of the sum of two covalent radii.", "scale": "The calculation gives only differences, so each functional is made to match one measured line of each element, which no shift depends on: Zn 2p3/2 at 1021.8 eV from the Fermi level in zinc (as given by the X-Ray Data Booklet), with HSE06 made to match r²SCAN on ZnMe2 gas instead; O 1s at 539.9 eV in H2O gas (as given by Ozaki et al., 2016); In 3d5/2 at 443.9 eV from the Fermi level in indium (as given by the X-Ray Data Booklet), with HSE06 made to match r²SCAN on InMe3 gas instead; Ga 2p3/2 at 1116.4 eV from the Fermi level in gallium (as given by the X-Ray Data Booklet), with HSE06 made to match r²SCAN on GaMe3 gas instead. ", "known_errors": "Our lab check was on OH, water and small molecules on oxides, half of them on TiO₂. r²SCAN missed 14 measured shifts between two lines of one element in one sample by 0.30 eV on average, or 11% of their mean size (HSE06 by 0.31 eV and PBEsol by 0.29 eV), and by 1.1 at most, and had the right sign in 14 of the 14 of 0.2 eV or more. It missed 4 distances between lines of unlike elements by 0.34 eV on average, or 0.16% (HSE06 by 0.26 eV and PBEsol by 0.53 eV), and by 0.5 at most. That met our own marks. It had no case like this one, with such a species on this sort of substrate, so these values' errors may be larger. The scale of Zn, In and Ga is set in a metallic crystal, and carries over to other materials less well. On such scales r²SCAN's binding energies of gases were off from measurements by -0.1 to +0.1 eV for Sn, -1.2 to -0.3 eV for Ti, -1.1 to -0.3 eV for Cr, +0.3 to +0.4 eV for Fe and +0.2 to +0.9 eV for Co (at most 0.3%), and no other element was tested. A distance between such a line and another element's has that error too, and shifts between like compounds should be surer. On the molecules by which we chose the PAW files, r²SCAN's shifts differed on average from those of all-electron PySCF, whose whole core relaxes, by 0.14 eV for Zn (6%; 3 molecules; 0.29 eV in the final-state part alone), 0.03 eV for O (2%; 8 molecules; 0.05 eV in the final-state part alone), 0.04 eV for In (2%; 3 molecules; 0.08 eV in the final-state part alone) and 0.04 eV for Ga (2%; 4 molecules; 0.29 eV in the final-state part alone). In tests on a few insulators and semiconductors, a line moved by 0.03 eV on average and 0.16 at most with the holes twice as far apart, at the same coverage (21 holes, in PBEsol); by 0.03 eV on average and 0.10 at most with a thicker slab (9 holes, in PBEsol); by 0.01 eV on average and 0.08 at most with a finer k-mesh (15 holes, in PBEsol); by 0.03 eV on average and 0.13 at most with a cutoff of 600 eV and exact projectors (9 holes, in r²SCAN). Between our thin slabs of one compound, the distance of the substrate's own lines from each other varies by up to about 0.4 eV (0.7 in SrTiO₃). No shift of a surface species from a free molecule was checked against measurements, and such a one also has the error of the face's vacuum level. The lines are for this coverage, and include the field of the species in the other cells. In three PBEsol tests outside metals, a quarter of the coverage moved a line by 0.14 to 0.37 eV, or 14 to 27% of the species' change to the vacuum level. A line also depends on its structure: bonds 0.02 Å shorter moved one molecule's Hf 4f by 0.22 eV.", "substrate": {"about": "Its own lines are of a hole on one atom near the clean slab's middle, which is only 5 Å under its outermost atoms, moved by their initial-state shifts to the mean of that element's atoms there.", "binding_energy_eV": {"In 3d5/2": {"r²SCAN": 448.97, "HSE06": 449.05, "PBEsol": 448.82}, "Ga 2p3/2": {"r²SCAN": 1121.72, "HSE06": 1121.84, "PBEsol": 1121.49}, "Zn 2p3/2": {"r²SCAN": 1025.85, "HSE06": 1025.97, "PBEsol": 1025.75}, "O 1s": {"r²SCAN": 534.55, "HSE06": 534.54, "PBEsol": 534.64}}, "standard_deviation_of_those_atoms'_levels_in_r²SCAN_eV": {"In": 0.35, "Ga": 0.36, "Zn": 0.21, "O": 0.43}, "electronic_permittivity_in_the_slab's_middle_in_r²SCAN": 4.1, "change_of_the_vacuum_level_from_the_clean_face's_in_r²SCAN_eV": 0.38}, "lines": [{"line": "Zn 2p3/2", "atom": "Zn1", "which_is": "Zn, bonded to 3 O of the surface", "atoms_like_it_with_itself": 1, "bond_lengths_ang": {"surface O": [1.86, 1.87, 2.0]}, "height_over_the_clean_face's_outermost_heavy_atom_ang": -1.0, "binding_energy_eV": {"r²SCAN": 1027.26, "HSE06": 1027.45, "PBEsol": 1027.09}, "shifts": [{"from": "the substrate's own line", "eV": {"r²SCAN": 1.42, "HSE06": 1.48, "PBEsol": 1.35}, "initial-state_part_in_r²SCAN_eV": 1.15, "final-state_part_in_r²SCAN_eV": 0.27}, {"from": "free ZnEt2's Zn bonded to 2 C", "eV": {"r²SCAN": -1.16, "HSE06": -0.95, "PBEsol": -1.27}, "initial-state_part_in_r²SCAN_eV": -0.48, "final-state_part_in_r²SCAN_eV": -0.68}], "in_r²SCAN": {"bader_charge_without_and_with_the_hole_e": [1.25, 1.81], "species'_gain_of_bader_electrons_with_the_hole": 0.44, "correction_for_the_hole's_images_already_included_eV": 2.6}}, {"line": "O 1s", "atom": "O2", "which_is": "surface O bonded to H and In, and to Zn of the species", "atoms_like_it_with_itself": 1, "bond_lengths_ang": {"H": [0.99], "In": [2.3], "species Zn": [1.86]}, "hydrogen_bonds": ["donated to O, 1.65 Å from the H"], "height_over_the_clean_face's_outermost_heavy_atom_ang": -2.1, "binding_energy_eV": {"r²SCAN": 535.97, "HSE06": 535.97, "PBEsol": 535.98}, "shifts": [{"from": "the substrate's own line", "eV": {"r²SCAN": 1.43, "HSE06": 1.43, "PBEsol": 1.34}, "initial-state_part_in_r²SCAN_eV": 0.63, "final-state_part_in_r²SCAN_eV": 0.8}], "in_r²SCAN": {"bader_charge_without_and_with_the_hole_e": [-1.32, -0.92], "correction_for_the_hole's_images_already_included_eV": 2.54}}, {"line": "In 3d5/2", "atom": "In3", "which_is": "surface In bonded to 4 O", "atoms_like_it_with_itself": 1, "bond_lengths_ang": {"O": [2.04, 2.04, 2.06, 2.2]}, "height_over_the_clean_face's_outermost_heavy_atom_ang": -1.2, "binding_energy_eV": {"r²SCAN": 449.67, "HSE06": 449.78, "PBEsol": 449.53}, "shifts": [{"from": "the substrate's own line", "eV": {"r²SCAN": 0.69, "HSE06": 0.73, "PBEsol": 0.71}, "initial-state_part_in_r²SCAN_eV": 0.45, "final-state_part_in_r²SCAN_eV": 0.24}], "in_r²SCAN": {"bader_charge_without_and_with_the_hole_e": [1.86, 2.28], "correction_for_the_hole's_images_already_included_eV": 2.58}}, {"line": "O 1s", "atom": "O4", "which_is": "surface O bonded to Ga and In, and to Zn of the species", "atoms_like_it_with_itself": 2, "bond_lengths_ang": {"Ga": [1.87], "In": [2.04], "species Zn": [2.0]}, "height_over_the_clean_face's_outermost_heavy_atom_ang": -0.4, "binding_energy_eV": {"r²SCAN": 534.96, "HSE06": 534.99, "PBEsol": 535.1}, "shifts": [{"from": "the substrate's own line", "eV": {"r²SCAN": 0.41, "HSE06": 0.46, "PBEsol": 0.46}, "initial-state_part_in_r²SCAN_eV": 0.15, "final-state_part_in_r²SCAN_eV": 0.26}], "in_r²SCAN": {"bader_charge_without_and_with_the_hole_e": [-1.21, -0.75], "range_of_the_like_atoms'_initial-state_shifts_from_this_one_eV": [0.0, 0.33], "correction_for_the_hole's_images_already_included_eV": 2.64}}, {"line": "O 1s", "atom": "O5", "which_is": "surface O bonded to Ga and 2 In", "atoms_like_it_with_itself": 1, "bond_lengths_ang": {"Ga": [1.87], "In": [2.16, 2.36]}, "height_over_the_clean_face's_outermost_heavy_atom_ang": -3.2, "binding_energy_eV": {"r²SCAN": 534.3, "HSE06": 534.29, "PBEsol": 534.42}, "shifts": [{"from": "the substrate's own line", "eV": {"r²SCAN": -0.25, "HSE06": -0.25, "PBEsol": -0.23}, "initial-state_part_in_r²SCAN_eV": -0.18, "final-state_part_in_r²SCAN_eV": -0.07}], "in_r²SCAN": {"bader_charge_without_and_with_the_hole_e": [-1.26, -0.8], "correction_for_the_hole's_images_already_included_eV": 2.47}}], "agreement_of_the_functionals": {"shifts_whose_sign_they_agree_on": 6, "shifts_whose_sign_they_disagree_on": 0, "their_mean_span": "0.11 eV, or 12% of the shifts' mean size"}, "clean_face's_top_atoms'_binding_energies_in_r²SCAN_eV": ["O bonded to H, Ga and In, 2.7 Å deep: 535.99", "O bonded to H, Ga and In, 0.3 Å deep: 537.20", "Zn bonded to 4 O, 1.8 Å deep: 1026.25", "In bonded to 5 O, 1.4 Å deep: 449.67", "O bonded to H and Ga, 0.0 Å deep: 536.09", "O bonded to H and Ga, 0.4 Å deep: 536.46", "O bonded to H and 2 Zn, 1.8 Å deep: 536.45", "O bonded to H, In and Zn, 0.5 Å deep: 535.83"], "structure": {"about": "In Å, with z along the outward normal. The atoms with lines are numbered, and the rest of the species and the slab's nearest atoms follow.", "cell_ang": [[10.829, 0.0, 0.0], [0.318, 10.751, 0.0], [0.0, 0.0, 23.0]], "atoms": ["Zn1 0.00 0.00 0.00", "O2 -0.59 1.39 -1.08", "In3 -1.15 -2.59 -0.13", "O4 -1.72 -0.79 0.64", "O5 -1.97 -0.63 -2.16", "H -0.28 2.31 -0.89", "O 0.84 -1.66 -0.17", "Ga -2.72 0.15 -0.64", "O -1.18 -3.51 -1.95", "O -1.30 -4.52 0.58", "In -0.47 0.52 -3.21", "In -2.86 -2.65 -2.98", "O 0.28 3.86 -0.76", "H -2.12 -4.78 1.04", "O -3.29 0.66 -4.31", "O 0.45 2.43 -3.60", "O -3.93 -2.84 -1.06", "O -3.27 1.70 0.26", "O -1.28 -2.53 -4.35", "Ga 1.87 -1.73 -1.69", "Zn -1.22 -5.40 -1.38", "O -4.64 -0.14 -0.72", "O -4.75 -1.59 -3.27", "O 1.44 -0.36 -2.84", "H 0.82 4.06 0.02", "Zn 1.32 3.76 -2.42", "Zn -3.32 3.45 -0.37", "In -2.26 -1.04 -5.62", "O -0.65 0.28 -5.32"]}, "run_times": ["the ground state of a slab in VASP, in PBEsol and then r²SCAN and then HSE06, with its answer to a field (104 atoms): 1,748 s on 16 vCPUs (AMD EPYC).", "a core hole of a slab in VASP, in PBEsol and then r²SCAN and then HSE06, 5 runs (104 atoms): 751 to 1,146 s each on 16 vCPUs (AMD EPYC, Intel Xeon)."]}